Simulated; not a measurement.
{"formula": "Bi4Se3S3", "space_group": "Pmc2_1", "property": "point defect", "of": {"defect": "interstitial Se"}, "method": {"name": "HSE06 supercell at one k-point, with the atoms held where r²SCAN+rVV10 left them after a search in PBEsol, and corrected for its size", "program": "VASP 6.6.1, with our DFT code for the band gap and the permittivities, and pydefect 0.10.1 for the correction", "known_error": "This sort of defect wasn't checked systematically, but donors' levels deeper than 0.1 eV were 0.3 eV from measured ones on average, and anion vacancies' 0.5 eV."}, "notes": ["Charges from +4 to −2 were calculated, in a supercell of 60 atoms whose images lie 11.3 Å apart. There, at one mean-value k-point, away from Γ, VASP relaxed 34 defect structures with PBEsol, and then, with r²SCAN+rVV10, the best at each charge that the defect held. A relaxation stops, often at its first step in the second functional, once it is predicted to gain under 4 meV more in the first or 8 meV in the second, and that gain is counted. One that runs out of steps may have up to 50 meV left. The size correction (after Kumagai and Oba) uses a static permittivity of 20 to 107 by axis.", "The remaining notes are on the crystal's structure and ground state.", "Without spin–orbit coupling, the gap in r²SCAN+rVV10 of a compound of Pb, Bi or Po can be far wider than the real one, as it is in PbTe and Bi₂Te₃.", "With spin–orbit coupling a gap in r²SCAN+rVV10 is usually too narrow, so it needn't be nearer the real one than the gap without."], "caution": "Some of these results are doubtful; see the notes after them.", "values": {"host_band_gap_eV": 1.68, "stable_charges": null, "transition_levels": [{"charges": "+4/+3", "above_valence_band_eV": null, "below_conduction_band_eV": null}, {"charges": "+3/+2", "above_valence_band_eV": null, "below_conduction_band_eV": null}, {"charges": "+2/0", "above_valence_band_eV": 0.87, "below_conduction_band_eV": 0.81}, {"charges": "0/-2", "above_valence_band_eV": 1.53, "below_conduction_band_eV": 0.15}]}, "structure": {"cell": {"a": 4.062, "b": 11.312, "c": 11.572}, "sites": [["Bi", "2a", 0, 0.0877, 0], ["Bi", "2a", 0, 0.2911, 0.3265], ["Bi", "2b", 0.5, 0.2114, 0.6505], ["Bi", "2b", 0.5, 0.4215, 0.9702], ["Se", "2a", 0, 0.0469, 0.7099], ["Se", "2a", 0, 0.3846, 0.5433], ["Se", "2b", 0.5, 0.1177, 0.4337], ["S", "2a", 0, 0.3075, 0.8651], ["S", "2b", 0.5, 0.1991, 0.1063], ["S", "2b", 0.5, 0.4456, 0.2738]], "relaxed_in": "r²SCAN+rVV10", "starting_structure": "a calculated one from the Materials Project"}, "ground_state": {"method": "r²SCAN+rVV10", "program": "our DFT code", "energy_above_hull_meV_per_atom": 11, "magnetic_order": "none"}, "notes_on_the_results": {"notes": ["VASP then ran HSE06 on seven of the defect's structures and on the perfect cell, with the atoms held. Those are the states that were stable in r²SCAN or might become so, and the hybrid hasn't tested any other charge. The valence-band top is the perfect cell's highest level, moved by r²SCAN's step from its k-point to the true top, and the gap of 1.7 eV is HSE06's by our DFT code. These values leave out spin–orbit coupling, which narrows the ground state's gap by 0.51 eV.", "A carrier is widely spread in the hybrid. In so small a cell its exchange with itself and the size correction then make its level too deep, so that isn't settled.", "As the Fermi level rises through the gap, the defect's charge seems to go from +4 to +3, then +2, then 0, then −2. (+4/+3) isn't settled, and came out 0.14 eV above the valence-band top and 1.54 eV below the conduction-band bottom. (+3/+2) isn't settled, and came out 0.44 eV above the valence-band top and 1.24 eV below the conduction-band bottom. (+2/0) lies 0.87 eV above the valence-band top and 0.81 eV below the conduction-band bottom. It takes more than one electron at once (negative U), and there the charge +1 lies 0.46 eV higher. (0/−2) lies 1.53 eV above the valence-band top and 0.15 eV below the conduction-band bottom. It takes more than one electron at once (negative U), and there the charge −1 lies 0.46 eV higher.", "Counting from the valence-band top, the study from r²SCAN+rVV10's energies, in the same gap, has (+4/+2) at 0.27 eV; (+2/0) at 0.80 eV; (0/−2) at 1.46 eV.", "At a charge of −2, it has 3 Bi at 2.77 to 2.79 Å, 1 Se at 2.80 Å and 2 S at 2.95 Å. At a charge of 0, it has 1 S at 2.18 Å, and one S atom has moved 1.7 Å away from it. At a charge of +2, it has 1 S at 2.31 Å, and one S atom has moved 1.9 Å away from it. At a charge of +3, with one unpaired electron and 60% of the atoms' spin on three S and two Se, it has 1 S at 2.28 Å, and one S atom has moved 2.0 Å away from it. At a charge of +4, it has 2 S at 2.16 to 2.25 Å and 1 Se at 2.43 Å, and one S atom has moved 0.8 Å off its site.", "At a charge of +3 a carrier has a wide orbital, which in so small a cell gains up to 0.08 eV too much by exchange with itself, so it may be bound that much less.", "That near the valence-band top, and at so high a charge, (+4/+3) may not lie in the gap at all, given the error of the correction for the cell's size. That near the conduction-band bottom, and at so high a charge, (0/−2) may not lie in the gap at all, given the error of the correction for the cell's size. The search stops at a charge of +4, though the defect has more electrons to lose. So a level may be missing where the Fermi level is low.", "Each charge's spin was chosen at a k-point that splits degenerate levels, and in PBEsol unless another came close there, so a higher one may be the true one. Only its likeliest places were calculated, so a lower one may have been missed. At a charge of +3 it has pushed one S so far that it may have taken that atom's site, and left that atom as the interstitial. The two may then cost less apart. Only the nearest neighbours are listed, so longer bonds may be left out."]}, "run_times": {"this_property": ["Our DFT code, r²SCAN single point, 2 runs (20 atoms): 25 s (20 k-points) and 49 s (84 k-points) on 4 vCPUs (AMD EPYC).", "Our DFT code, r²SCAN single point with band energies, 2 runs (20 atoms, 20 k-points): 19 s (bands at 18 k-points) and 28 s (bands at 59 k-points) on 16 vCPUs (AMD EPYC).", "Our DFT code, r²SCAN single point with band energies, 2 runs (20 atoms): 31 s (20 k-points, bands at 7 k-points) and 41 s (63 k-points, bands at 4 k-points) on 4 vCPUs (AMD EPYC).", "Our DFT code, HSE06 single point with band energies (20 atoms, 32 k-points, bands at 3 k-points): 3.5 min on 32 vCPUs (AMD EPYC).", "Our DFT code, r²SCAN DFPT Γ-point phonons, permittivity and Born charges with their ground state (20 atoms, 40 k-points, further k-points of its own for the field's response): 5.7 min on 16 vCPUs (AMD EPYC).", "pydefect, finite-size charge corrections, 38 runs: 2 to 4 s each on 4 vCPUs, summing to 1.9 min.", "Its runs, timed or not, include those on the perfect crystal, and the semilocal search for the defect's structures."]}}